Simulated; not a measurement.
{"formula": "TaNbMn4", "space_group": "F-43m", "property": "magnetic ground state among collinear orders", "method": {"name": "r²SCAN", "program": "dft", "known_error": "On metals of V to Ni other than oxides and halides in our tests, it told rightly whether a magnet has a net moment or is an antiferromagnet in 82 of 96, made strong magnets' net moments 14% too large on average, and gave moments to 13 of 22 that have no magnetic order. Its competing phases and elements may have used any of our builds. Put on one zero, their energies agreed within 0.13 meV per atom in nine of ten, but about one magnetic run in fifty ended in another state."}, "notes": ["The moments are spins alone, and a site's is that within a sphere whose radius is about 0.4 of its atom's shortest bond.", "The values with spin–orbit coupling rest on a further run, with no atom moved and the spins started along c. All the others leave it out.", "Plain r²SCAN's moments in the antiferromagnetic metals that we tested were about right where the measured ones are large, but 1 to 2 μB too high where those are about 2 μB or less. Plain r²SCAN also gives moments, small or large, to many metals that have no magnetic order."], "caution": "Some of these results are doubtful; see the notes after them.", "structure": {"cell": {"a": 6.953}, "sites": [["Ta", "4a", 0, 0, 0], ["Nb", "4c", 0.25, 0.25, 0.25], ["Mn", "16e", 0.6243, 0.6243, 0.6243]], "relaxed_in": "r²SCAN", "starting_structure": "a calculated one from the Alexandria database"}, "values": {"magnetic_order": "antiferromagnetic", "kind_of_order_is_decided_in_this_method": true, "net_moment_μB_per_formula_unit": 0.0, "site_moments_μB": {"Nb": [0.21, -0.21], "Mn": [2.44, -2.44]}, "with_spin_orbit": {"sizes_of_spin_moments_μB": {"Nb": 0.21, "Mn": 2.44}}, "without_it_on_the_same_k_points": {"sizes_of_spin_moments_μB": {"Nb": 0.21, "Mn": 2.44}}, "list_of_orders": [{"order": "spins opposed in 1/4 of the Mn–Mn pairs at 2.43 Å and half at 4.21 Å", "energy_meV_per_magnetic_atom": -21}, {"order": "the ground state's order (spins opposed in 1/3 of the Mn–Mn pairs at 2.43 Å and 2/3 at 4.21 Å)", "energy_meV_per_magnetic_atom": -16.3}, {"order": "spins opposed in 2/3 of the Mn–Mn pairs at 2.43 Å and 2/3 at 4.21 Å", "energy_meV_per_magnetic_atom": -13.7}, {"order": "parallel spins on Mn with Nb opposed (1.9 μB on Mn)", "energy_meV_per_magnetic_atom": 0}]}, "ground_state": {"method": "r²SCAN", "program": "dft", "energy_above_hull_meV_per_atom": 52}, "notes_on_the_results": {"notes": ["By their coarse meshes of k-points, the list's energies can be several meV off.", "The crystal lies 52 meV per atom above another structure of this formula, one built by analogy with a form of TaWFe₄, in space group P-3m1.", "Spins are opposed in 2/3 of the Mn–Mn pairs at 2.45 Å and in none at 2.47 Å. The spins form (100) layers 1.7 Å apart, two up and two down.", "This is the lowest state found from 16 collinear starts. The list's distances and energies, per Mn, are from rougher runs with fewer k-points, on the structure relaxed from parallel spins. With the two compared states relaxed and with the full k-points, this state lies 38 meV per Mn below the state whose large Mn spins are parallel. The order that is lowest in the list ends 2.0 meV per Mn above this one. The list leaves out further states, from +0.2 up.", "In its magnetic order, a distortion strains the crystal by up to 1.4% and shifts atoms by up to 0.05 Å, which is averaged out in the structure that is given."]}}